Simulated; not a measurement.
{"formula": "AgAlSeS", "space_group": "Cc", "property": "lattice thermal conductivity", "of": {"temperature_K": 300}, "method": {"name": "the phonons' Boltzmann equation with three-phonon, four-phonon and isotope scattering, and wave-like tunnelling between branches, on forces from r²SCAN", "program": "The DFT code, phono3py 4.13 and FourPhonon 1.3, with our own scripts for the force constants", "known_error": "In our test of r²SCAN near 300 K on 7 crystals with such strongly damped phonons, it was typically a factor of 1.4 from the measured value, and mostly too low."}, "notes": ["Se and S are ordered here on sites with like surroundings, over which a real sample may mix them at random. The conductivity is the ordered model's. Scattering by disorder is left out, so the disordered alloy's may be several times lower, above all where it mixes unlike masses.", "The conductivity is a mean over directions, for the perfect lattice as it is at 0 K, whether or not that survives to this temperature.", "The force constants were fitted to the forces in 178 randomly displaced supercells, with Born charges found by perturbation theory with r²SCAN.", "The strongest bonds set the cubic forces' share, which says little of a loosely held atom.", "The carriers' medians are weighted by the heat that each mode carries, and that of the free path needn't be the product of the other two. These medians follow whichever modes still carry the heat, so more scattering can raise them.", "Branches are counted from the lowest at each wavevector.", "The phonons' mesh has 1,782 wavevectors, and a listed mode's share of the heat is that of all its equivalent wavevectors together. The modes nearest Γ also stand for the longer waves that the mesh misses, so their shares, and those of the lowest frequencies, depend on the mesh. The four-phonon rates are sampled at random, so the lifetime and share of a mode that is scattered mostly that way can be far off.", "Tunnelling between branches is in the conductivity, and is left out of the shares of the heat and of the medians.", "The grains' walls are taken to scatter every phonon. The values by axis within one grain have the bulk crystal's tunnelling.", "Wavevectors q are in the reciprocal axes of the conventional cell.", "The remaining notes are on the crystal's structure and ground state.", "r²SCAN puts Cu's and Ag's filled d levels too high, so such a compound's gap is typically 0.6 to 1.1 eV too narrow, and can close."], "caution": "Some of these results are doubtful; see the notes after them.", "structure": {"cell": {"a": 8.291, "b": 8.303, "c": 6.677, "beta": 127.36}, "sites": [["Ag", "4a", 0, 0.1414, 0], ["Al", "4a", 0.016, 0.3799, 0.5011], ["Se", "4a", 0.1545, 0.1399, 0.747], ["S", "4a", 0.1173, 0.4013, 0.2543]], "relaxed_in": "r²SCAN", "starting_structure": "a calculated one, made by putting other elements into a structure from the Materials Project or the Crystallography Open Database and relaxing it with the learned potential PET-OMat"}, "values": {"conductivity_W_per_m_K": 0.84, "conductivity_by_axis_W_per_m_K": {"a": 0.89, "b": 0.76, "c": 0.95}, "principal_conductivities_W_per_m_K": [0.76, 0.79, 0.96], "isotopically_pure_conductivity_W_per_m_K": 0.84, "conductivity_in_100_nm_grains_W_per_m_K": 0.68, "conductivity_by_axis_within_one_100_nm_grain_W_per_m_K": {"a": 0.69, "b": 0.63, "c": 0.77}, "frequency_below_which_heat_is_carried_in_100_nm_grains_cm-1": {"50%": 42, "90%": 347}, "percent_of_heat_by_the_lowest_three_branches_in_100_nm_grains": 51, "lattice_thermal_diffusivity_mm2_per_s": 0.51, "isochoric_heat_capacity_MJ_per_m3_K": 1.64, "heat_carriers": {"median_free_path_nm": 8.1, "median_speed_km_per_s": 1.6, "median_lifetime_ps": 5.5, "percent_of_heat_capacity_that_carries_half_the_heat": 1.0}, "frequency_below_which_heat_is_carried_cm-1": {"50%": 31, "90%": 247}, "percent_of_heat_by_frequency_cm-1": {"0 to 50": 67, "50 to 100": 10, "100 to 150": 7, "150 to 200": 4, "200 to 250": 2, "250 to 300": 1, "300 to 350": 1, "350 to 400": 3, "over 400": 5}, "percent_of_heat_by_branch": {"1": 24, "2": 25, "3": 12, "4": 4, "5": 6, "6": 4, "7 to 24": 25}, "modes_that_carry_the_most_heat": [{"branch": 1, "at": "q = (1/9, 0, 0)", "equivalent_wavevectors": 2, "frequency_cm-1": 10, "speed_km_per_s": 1.8, "lifetime_ps": 160, "percent_of_heat": 3.6}, {"branch": 2, "at": "q = (1/9, 1/9, −1/11)", "equivalent_wavevectors": 4, "frequency_cm-1": 16, "speed_km_per_s": 2.4, "lifetime_ps": 52, "percent_of_heat": 3.3}, {"branch": 2, "at": "q = (1/9, 0, −1/11)", "equivalent_wavevectors": 2, "frequency_cm-1": 10, "speed_km_per_s": 2.0, "lifetime_ps": 95, "percent_of_heat": 2.5}, {"branch": 1, "at": "q = (1/9, 1/9, 0)", "equivalent_wavevectors": 4, "frequency_cm-1": 13, "speed_km_per_s": 2.0, "lifetime_ps": 44, "percent_of_heat": 2.0}, {"branch": 1, "at": "q = (1/9, 0, −1/11)", "equivalent_wavevectors": 2, "frequency_cm-1": 9, "speed_km_per_s": 2.1, "lifetime_ps": 64, "percent_of_heat": 1.9}, {"branch": 3, "at": "q = (0, 1/9, 0)", "equivalent_wavevectors": 2, "frequency_cm-1": 20, "speed_km_per_s": 4.3, "lifetime_ps": 17, "percent_of_heat": 1.9}, {"branch": 2, "at": "q = (0, 1/9, 1/11)", "equivalent_wavevectors": 4, "frequency_cm-1": 14, "speed_km_per_s": 2.2, "lifetime_ps": 32, "percent_of_heat": 1.8}, {"branch": 2, "at": "q = (0, 1/9, 0)", "equivalent_wavevectors": 2, "frequency_cm-1": 12, "speed_km_per_s": 2.5, "lifetime_ps": 46, "percent_of_heat": 1.7}], "heat_capacity_weighted_anharmonic_linewidth_percent_of_frequency": 4.5, "cubic_forces_at_classical_thermal_displacements_percent_of_harmonic": 20, "four_phonon_percent_of_heat_carrying_phonons_scattering": 27, "tunnelling_percent_of_conductivity": 15}, "ground_state": {"method": "r²SCAN", "program": "dft", "energy_above_hull_meV_per_atom": 4, "magnetic_order": "none"}, "notes_on_the_results": {"notes": ["The direction of the lowest principal value lies along b.", "The conductivity would be 37% higher without four-phonon scattering, and 1% lower in the relaxation-time approximation.", "Our own correction for the longest sound waves, which phono3py's mesh samples poorly, gives 10% of the conductivity.", "Tunnelling isn't calculated again for the mean values without four-phonon scattering, with one isotope of each element and in grains, but is held at 0.12 W/(m K).", "By the fitted force constants, the lowest optical mode at Γ is 32 cm⁻¹, moving the atoms mostly along a, with 75% of its kinetic energy on Ag and 17% on Se; and the lowest mode of the waves that double the cell, at q = (1/2, 1/2, 1/2), is 29 cm⁻¹, with 66% of its kinetic energy on Ag and 26% on Se. Under 40 cm⁻¹ the fit can be off by tens of cm⁻¹, and can hide a weak instability.", "At 300 K its phonons are strongly damped. Heat then also shifts their frequencies, which is left out, and can change the value by a third or more.", "A separate calculation of its harmonic spectrum, by frozen waves, found no imaginary mode at its own wavevectors."]}, "run_times": {"this_property": ["Drawing of randomly displaced supercells: 1 s on 4 vCPUs (AMD EPYC).", "r²SCAN single point, 94 runs: from 5 s (32 atoms, 12 k-points) to 22 s (40 atoms, 16 k-points) on 16 vCPUs (AMD EPYC), summing to 18 min.", "r²SCAN single point, 88 runs: from 11 s (24 atoms, 9 k-points) to 36 s (40 atoms, 6 k-points) on 4 vCPUs (AMD EPYC), summing to 31 min.", "r²SCAN DFPT permittivity and Born charges with their ground state (8 atoms, 80 k-points, further k-points of its own for the field's response): 33 s on 16 vCPUs (AMD EPYC).", "phono3py and FourPhonon, phonon Boltzmann transport with three-phonon scattering and randomly sampled four-phonon processes, after a fit of force constants to given forces (8 atoms, 1,782 three-phonon q-points): 5.2 min on 16 vCPUs (AMD EPYC).", "Together these used 8.5 vCPU-hours."]}}